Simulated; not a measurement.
{"formula": "NbTcSi", "space_group": "P-62m", "property": "plasma frequency and Fermi velocity", "method": {"name": "r²SCAN", "program": "The DFT code and BoltzTraP2 26.3.1", "known_error": "In our tests on 28 metals, its plasma frequencies missed the measured ones by 13% in the median and were mostly too high, most of all in the magnets Fe and FeSn, at 1.7 and 2.6 times the measured."}, "notes": ["BoltzTraP2 interpolated the bands from 800 irreducible k-points. The sums over the Fermi surface are at 300 K, without spin–orbit coupling. The plasma frequency is Drude's, unscreened. All electrons are taken to have one mean free path λ, which isn't calculated. Correlations that make electrons heavier are left out."], "caution": "The crystal's structure or ground state is in some doubt; see the notes after the results.", "values": {"plasma_frequency_eV": 2.75, "rms_fermi_velocity_1e5_m_per_s": 2.27, "resistivity_times_mean_free_path_1e-16_ohm_m2": 16.8, "lowest_plasma_frequency_eV": 2.21, "highest_plasma_frequency_eV": 3.6, "resistivity_times_mean_free_path_along_best_axis_1e-16_ohm_m2": 12.0, "resistivity_times_mean_free_path_along_worst_axis_1e-16_ohm_m2": 21.1}, "structure": {"cell": {"a": 6.826, "c": 3.289}, "sites": [["Nb", "3f", 0.4024, 0, 0], ["Tc", "3g", 0.7423, 0, 0.5], ["Si", "1a", 0, 0, 0], ["Si", "2d", "1/3", "2/3", 0.5]], "relaxed_in": "r²SCAN", "starting_structure": "a calculated one from the Open Quantum Materials Database"}, "ground_state": {"method": "r²SCAN", "program": "dft", "energy_above_hull_meV_per_atom": 0, "magnetic_order": "none"}, "notes_on_the_results": {"notes": ["The plasma frequency is 2.21 eV in the ab plane and 3.60 along c, with a root mean square of 2.75. On their own k-mesh, these sums have 0.83 states per eV and atom at the Fermi level.", "The resistivity times λ is 21.1 × 10⁻¹⁶ Ω m² in the ab plane and 12.0 along c, with a harmonic mean of 16.8.", "The remaining notes are on the crystal's structure and ground state.", "Learned potentials relaxed some other structures of this formula and put them higher, and DFT didn't calculate them, so one may still be lower."]}, "run_times": {"this_property": ["r²SCAN single point with band energies, 2 runs (9 atoms, 432 k-points): 29 s (bands at 64 k-points) and 36 s (bands at 154 k-points) on 4 vCPUs (Intel Xeon).", "r²SCAN single point with band energies, 5 runs (9 atoms, 432 k-points): from 11 s (bands at 360 k-points) to 25 s (bands at 320 k-points) on 16 vCPUs (Intel Xeon), summing to 83 s.", "BoltzTraP2, band interpolation and Boltzmann transport, 4 runs (9 atoms, 6 bands): from 5 s (64 irreducible k-points) to 12 s (800 irreducible k-points) on 4 vCPUs (AMD EPYC), summing to 28 s.", "Together these used 28 vCPU-minutes."]}}